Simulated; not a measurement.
{"formula": "Na2LiSb", "space_group": "P6_3/mmc", "property": "Mössbauer parameters", "of": {"nucleus": "121Sb"}, "method": {"name": "r²SCAN+rVV10", "program": "dft", "known_error": "In our tests its isomer shifts missed 16 measured ones by 0.5 mm/s on average, and its quadrupole couplings missed 83 measured ones of various elements, three of them Sb's, by 10% in the median."}, "notes": ["The parameters are for atoms at rest. Velocities are for the γ ray of 37.13 keV. The coupling is eQVzz, for the ground level's tabulated quadrupole moment Q of −543 mb (Stone, IAEA, INDC(NDS)-0833, 2021).", "The isomer shift is against InSb, from the density at the nucleus by a straight line that is fitted to the measured shifts of 16 sites. In our tests that line put InSb itself at +0.47 mm/s, and not at zero. How well it ranks similar crystals hasn't been tested.", "Spin–orbit coupling is left out, which can move the gradients at and beside Sb. In our tests it moved some heavy elements' by next to nothing, and Bi's in Bi₂Se₃ by over half.", "The remaining notes are on the crystal's structure and ground state.", "The gap in r²SCAN+rVV10 is typically 20 to 30% too narrow, by our tests.", "With spin–orbit coupling a gap in r²SCAN+rVV10 is usually too narrow, so it needn't be nearer the real one than the gap without."], "values": {"sites": {"Sb": {"isomer_shift_mm_per_s": 1.6, "quadrupole_coupling_mm_per_s": -3.1, "Vzz_1e21_V_per_m2": 7.07, "asymmetry": 0, "Vzz_axis": "along c"}}}, "structure": {"cell": {"a": 4.957, "c": 9.552}, "sites": [["Na", "4f", "1/3", "2/3", 0.5861], ["Li", "2b", 0, 0, 0.25], ["Sb", "2c", "1/3", "2/3", 0.25]], "relaxed_in": "r²SCAN+rVV10", "starting_structure": "a calculated one, made by putting other elements into a structure from the Materials Project or the Crystallography Open Database and relaxing it with the learned potential PET-OMat"}, "ground_state": {"method": "r²SCAN+rVV10", "program": "dft", "energy_above_hull_meV_per_atom": 0, "magnetic_order": "none"}, "notes_on_the_results": {"notes": ["By Löwdin's projections, Sb's valence shell holds 1.70 s and 4.84 p electrons, of which the p orbital along the axis of Vzz holds 1.58 electrons, and the two across it 1.63 each on average. These counts move charge from anions to cations, so they compare only between sites with like neighbours, and to about 0.03 electron. In our tests an imbalance of under 0.2 electron followed the gradient poorly. In a few test crystals an s electron was worth about −19 mm/s of shift, and a p electron +1."]}, "run_times": {"this_property": ["r²SCAN+rVV10 single point with electric field gradients (8 atoms, 256 k-points): 12 s on 4 vCPUs (AMD EPYC).", "r²SCAN+rVV10 single point (8 atoms, 256 k-points): 10 s on 4 vCPUs (AMD EPYC).", "Together these used 88 vCPU-seconds."]}}